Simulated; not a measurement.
{"formula": "Li2SrSe2", "space_group": "P-3m1", "property": "refractive index and optical absorption", "method": {"name": "r²SCAN by independent particles, moved to HSE06's gap, without excitons, local fields, phonons or spin–orbit coupling", "program": "dft", "known_error": "In our tests on 54 crystals with direct gaps over 1.2 eV, it missed the refractive index measured below the gap by 3% on average, while Abbe numbers were about a quarter too high, and absorption near the edge was often only half the measured."}, "notes": ["The onsets share the error of HSE06's gap. In our tests on 150 semiconductors to which it gave 1 to 4 eV, HSE06 missed the measured gap by 0.3 eV on average, and was up to about 1 eV too narrow in ionic ones.", "The remaining notes are on the crystal's structure and ground state.", "The gap in r²SCAN is typically 20 to 30% too narrow, by our tests."], "caution": "Some of these results are doubtful; see the notes after them.", "structure": {"cell": {"a": 4.33, "c": 7.149}, "sites": [["Li", "2d", "1/3", "2/3", 0.3797], ["Sr", "1a", 0, 0, 0], ["Se", "2d", "1/3", "2/3", 0.7407]], "relaxed_in": "r²SCAN", "starting_structure": "a calculated one, made by putting other elements into a structure from the Materials Project or the Crystallography Open Database and relaxing it with the learned potential PET-OMat"}, "values": {"refractive_index_at_long_wavelengths": 2.12, "electronic_permittivity": 4.49, "refractive_index_at_589_nm": 2.21, "refractive_index_at_589_nm_by_polarisation": {"across c": 2.21, "along c": 2.22}, "birefringence_at_long_wavelengths": 0.01, "birefringence_at_589_nm": 0.01, "abbe_number": 17, "onset_of_direct_absorption_at_1_per_μm_eV": 4.12, "onset_above_band_gap_eV": 0.3, "onset_of_direct_absorption_at_10_per_μm_eV": 4.33, "direct_absorption_at_589_nm_per_μm": 0, "efficiency_of_an_ideal_solar_cell_0.5_μm_thick_by_direct_absorption_percent": 0.0}, "ground_state": {"method": "r²SCAN", "program": "dft", "energy_above_hull_meV_per_atom": 12, "magnetic_order": "none"}, "notes_on_the_results": {"notes": ["Every transition is moved up by 0.25 eV, which makes the least direct gap 4.07 eV, as in HSE06. The band gap in HSE06 is 3.83 eV, and without phonons nothing is absorbed between the two.", "The transition across r²SCAN's least direct gap, at Γ, is allowed: its Kane energy 2|p|²/m is 6.59 eV, as a mean over polarisations (9.9 across c and 0.00 along c). That is summed over the 2 transitions within about 0.03 eV of the lowest. Another strong transition lies only 0.08 eV higher, and isn't counted.", "The polarisations' onsets lie close together: their spread, from where one reaches 1 per μm to where all do, is 0.07 eV.", "Up to 11 eV, the mean ε₂, smoothed by 0.1 eV, has peaks of 6.8 at 5.1 eV, 8.2 at 6.3 eV and 8.0 at 7.4 eV.", "Spin–orbit coupling, which is left out, narrows the least direct gap by 0.14 eV, and may move the onsets by as much."]}, "run_times": {"this_property": ["HSE06 single point with band energies (5 atoms, 75 k-points, bands at 4 k-points): 10 s on 16 vCPUs (Intel Xeon).", "r²SCAN single point with independent-particle optics (5 atoms, 196 k-points, 52 bands, k·p interpolation between the k-points): 42 s on 4 vCPUs (Intel Xeon).", "r²SCAN single point with independent-particle optics (5 atoms, 196 k-points, 1 k-point for the optics, 17 empty bands): 12 s on 4 vCPUs (Intel Xeon).", "Together these used 6.3 vCPU-minutes."]}}